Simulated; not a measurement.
{"formula": "CoIr2Zn", "space_group": "R3m", "property": "electric field gradients and quadrupole couplings", "method": {"name": "r²SCAN", "program": "dft", "known_error": "These runs use the DFT code's usual PAW data, as the ground state did."}, "notes": ["The gradients are for atoms at rest. Vzz is the tensor's principal value of largest size. A coupling is the size of eQVzz/h, for the isotope's tabulated quadrupole moment Q (Stone, IAEA, INDC(NDS)-0833, 2021). A site's number counts its element's sites in the structure's order.", "Spin–orbit coupling is left out, which can move the gradients at and beside Ir. In our tests it moved some heavy elements' by next to nothing, and Bi's in Bi₂Se₃ by over half.", "The gradients are those of the magnetic state, whose order, uneven filling of the orbitals or slight distortion can give a site a gradient or an asymmetry that the structure's symmetry forbids. Where it makes a site's atoms differ, the largest is given. An NQR line leaves out the hyperfine field of that order, which would split it.", "The remaining notes are on the crystal's structure and ground state.", "r²SCAN puts the magnetic metals Cr, Fe and Co too low in energy beside many of their compounds, so one that has been made can seem unstable, most of all where that element is among its competing phases.", "r²SCAN can give a metal moments that are too large, or that the real one lacks, and can choose the wrong order."], "caution": "Some of these results are doubtful; see the notes after them.", "structure": {"cell": {"a": 2.709, "c": 25.184}, "sites": [["Co", "3a", 0, 0, 0], ["Ir", "3a", 0, 0, 0.4146], ["Ir", "3a", 0, 0, 0.5852], ["Zn", "3a", 0, 0, 0.1667]], "relaxed_in": "r²SCAN", "starting_structure": "a calculated one from the Alexandria database"}, "values": {"sites": {"Co": {"Vzz_1e21_V_per_m2": -3.5, "asymmetry": 0.0, "isotope": "59Co", "quadrupole_coupling_size_MHz": 35.5, "highest_NQR_line_MHz": 7.62}, "Ir1": {"Vzz_1e21_V_per_m2": 6.52, "asymmetry": 0.0, "Vzz_axis": "along c", "isotope": "191Ir", "quadrupole_coupling_size_MHz": 129, "highest_NQR_line_MHz": 64.3}, "Ir2": {"Vzz_1e21_V_per_m2": 7.43, "asymmetry": 0.0, "Vzz_axis": "along c", "isotope": "191Ir", "quadrupole_coupling_size_MHz": 147, "highest_NQR_line_MHz": 73.3}, "Zn": {"Vzz_1e21_V_per_m2": -5.85, "asymmetry": 0.0, "isotope": "67Zn", "quadrupole_coupling_size_MHz": 17.3, "highest_NQR_line_MHz": 5.18}}}, "ground_state": {"method": "r²SCAN", "program": "dft", "energy_above_hull_meV_per_atom": 36, "magnetic_order": "ferromagnetic"}, "notes_on_the_results": {"notes": ["By Löwdin's projections in the DFT code, Ir1's d orbitals hold 8.10 electrons, and dxy + dx²−y² − (dxz + dyz)/2 − dz² is −0.31, with z along the axis of Vzz; Ir2's d orbitals hold 8.10 electrons, and dxy + dx²−y² − (dxz + dyz)/2 − dz² is −0.31, with z along the axis of Vzz. These counts move charge from anions to cations, so they compare only between sites with like neighbours, and to about 0.03 electron. A positive imbalance makes Vzz more positive, but uneven p orbitals, which aren't counted, often outweigh it.", "The gradient at Ir1 and Ir2 is less sure than the known error says.", "At Co and Zn, a coarser mesh of k-points may change the gradient by up to a quarter, or by 0.04 × 10²¹ V/m² where it is small."]}, "run_times": {"this_property": ["r²SCAN single point with electric field gradients (4 atoms, 21,296 k-points, spin-polarised): 3.5 min on 16 vCPUs (Intel Xeon).", "r²SCAN single point with electric field gradients on a coarser k-mesh as a check (4 atoms, 8,192 k-points, spin-polarised): 2.6 min on 4 vCPUs (Intel Xeon).", "r²SCAN single point (4 atoms, 4,563 k-points, spin-polarised): 38 s on 16 vCPUs (AMD EPYC).", "Together these used 76 vCPU-minutes."]}}